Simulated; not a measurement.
{"formula": "ZnC2O4", "space_group": "P2_1/c", "property": "large polarons", "method": {"name": "r²SCAN, by Fröhlich's model and Feynman's solution of it, from the band masses, the Born charges and the vibrations at Γ", "program": "dft", "known_error": "In our tests on six simple semiconductors and halides, the electrons' coupling lay within 20% of the value that follows from measurements in five (listed by Devreese, arXiv:cond-mat/0004497) and was half of it in CuCl (whose measured phonon we took from memory), and holes, edges of d or f bands and compounds of Pb, Bi or Po weren't tested."}, "notes": ["Masses are in electron masses, at the polar phonons' energy from each band edge, and α is the Fröhlich coupling. The model leaves out short-range forces, which can trap a carrier whatever its α.", "Here k is in the reciprocal vectors of the cell that is given.", "The remaining notes are on the crystal's structure and ground state.", "The gap in r²SCAN is typically 20 to 30% too narrow, by our tests."], "caution": "Some of these results are doubtful; see the notes after them.", "structure": {"cell": {"a": 5.331, "b": 5.118, "c": 6.132, "beta": 119.68}, "sites": [["Zn", "2a", 0, 0, 0], ["C", "4e", 0.4554, 0.1182, 0.9101], ["O", "4e", 0.2015, 0.2029, 0.8223], ["O", "4e", 0.3574, 0.7099, 0.6351]], "relaxed_in": "r²SCAN", "starting_structure": "a calculated one from the Materials Project"}, "values": {"electron_frohlich_coupling": null, "electron_polaron_binding_meV": null, "electron_polaron_mass_m_e": null, "hole_frohlich_coupling": null, "hole_polaron_binding_meV": null, "hole_polaron_mass_m_e": null, "mean_longitudinal_polar_phonon_meV": 32}, "ground_state": {"method": "r²SCAN", "program": "dft", "energy_above_hull_meV_per_atom": 81, "magnetic_order": "none"}, "notes_on_the_results": {"notes": ["ε∞ is 3.00 and ε₀ is 14.4, and 1/ε∞ − 1/ε₀, as a mean over directions, is 0.259. The longitudinal polar modes that screen most lie between 13 and 169 meV. One mean stands for them only roughly.", "Electrons, at the zone-boundary point k = (0, 0.5, 0.5): the conductivity mass is 1.9, and α uses ⟨√m⟩² = 1.9, over 2 bands. Summed over the polar modes, α is 8.23, and with a mean phonon of 32 meV the length √(ħ/2mω) is 7.8 Å. The polaron is bound by 323 meV, and its mass is 78. The bands' mixing, which is left out, would make the polaron heavier. The polaron's binding and mass are unsure, since so strongly coupled a carrier may well trap itself and hop, which a large polaron's model doesn't describe. None of these numbers for the electrons counts as a value, since in r²SCAN another valley at Γ, or a flat stretch of the band, lies within 0.05 eV of their edge, and the model leaves that out.", "Holes, at the zone-boundary point k = (0, 0.5, 0.5): the conductivity mass is 1.5, and α uses ⟨√m⟩² = 1.9, over 2 bands. Summed over the polar modes, α is 8.58, and with a mean phonon of 31 meV the length √(ħ/2mω) is 8.0 Å. The polaron is bound by 332 meV, and its mass is 280. With the band's anisotropy, the coupling is taken to add to the polaron's mass as α = 11.03 would in a round band. The bands' mixing, which is left out, would make the polaron heavier. By direction and band, the masses run from about 0.68 to 13 or more, so one mass stands for them only roughly. The polaron's binding and mass are unsure, since so strongly coupled a carrier may well trap itself and hop, which a large polaron's model doesn't describe. None of these numbers for the holes counts as a value, since in r²SCAN another valley at Γ, or a flat stretch of the band, lies within 0.05 eV of their edge, and the model leaves that out."]}, "run_times": {"this_property": ["r²SCAN DFPT Γ-point phonons, permittivity and Born charges with their ground state (14 atoms, 72 k-points, further k-points of its own for the field's response): 23 s on 16 vCPUs (AMD EPYC).", "r²SCAN single point with band energies (14 atoms, 72 k-points, bands at 105 k-points): 8 s on 16 vCPUs (AMD EPYC).", "r²SCAN single point with band energies, 3 runs (14 atoms, 72 k-points, bands at 5 k-points): 6 to 7 s each on 4 vCPUs (AMD EPYC), summing to 20 s.", "Together these used 9.6 vCPU-minutes."]}}